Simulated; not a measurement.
{"formula": "Y5Te", "space_group": "P4/mmm", "property": "magnetic ground state among collinear orders", "method": {"name": "r²SCAN", "program": "dft", "known_error": "On metals with no moment on V to Ni or in an f shell in our tests, it told rightly whether a magnet has a net moment or is an antiferromagnet in 4 of 7, gave moments to 7 of 18 that have no magnetic order, and made weak magnets' moments several times too large. Its competing phases and elements may have used any of our builds. Put on one zero, their energies agreed within 0.13 meV per atom in nine of ten, but about one magnetic run in fifty ended in another state."}, "notes": ["The moments are spins alone, and a site's is that within a sphere whose radius is about 0.4 of its atom's shortest bond.", "A label such as Y2 counts that element's sites, in the structure's order.", "The values with spin–orbit coupling rest on a further run, with no atom moved and the spins started along c. All the others leave it out.", "r²SCAN can give a metal moments that are too large, or that the real one lacks, and can choose the wrong order."], "caution": "Some of these results are doubtful; see the notes after them.", "structure": {"cell": {"a": 3.887, "c": 12.347}, "sites": [["Y", "1a", 0, 0, 0], ["Y", "2g", 0, 0, 0.3594], ["Y", "2h", 0.5, 0.5, 0.1818], ["Te", "1d", 0.5, 0.5, 0.5]], "relaxed_in": "r²SCAN", "starting_structure": "a calculated one from the Alexandria database"}, "values": {"magnetic_order": "antiferromagnetic", "kind_of_order_is_decided_in_this_method": true, "net_moment_μB_per_formula_unit": 0.0, "site_moments_μB": {"Y2": [0.35, -0.35], "Y3": [0.08, -0.08]}, "with_spin_orbit": {"sizes_of_spin_moments_μB": {"Y": {"from": 0.0, "to": 0.34}}}, "without_it_on_the_same_k_points": {"sizes_of_spin_moments_μB": {"Y": {"from": 0.0, "to": 0.34}}}, "list_of_orders": [{"order": "spins opposed in none of the Y2–Y2 pairs at 3.49 Å, none of the Y1–Y1 pairs at 3.88 Å, all of the Y1–Y2 pairs at 4.48 Å and none of the Y2–Y2 pairs at 6.50 Å (0.2 to 0.6 μB on Y)", "energy_meV_per_magnetic_atom": 0}, {"order": "spins opposed in all of the Y2–Y2 pairs at 3.49 Å, none of the Y1–Y1 pairs at 3.88 Å, all of the Y1–Y2 pairs at 4.48 Å and all of the Y2–Y2 pairs at 6.50 Å (0.2 to 0.6 μB on Y)", "energy_meV_per_magnetic_atom": 0.7}, {"order": "spins opposed in all of the Y2–Y2 pairs at 3.49 Å, none of the Y1–Y1 pairs at 3.88 Å, all of the Y1–Y2 pairs at 4.48 Å and all of the Y2–Y2 pairs at 6.50 Å (0.3 to 0.6 μB on Y)", "energy_meV_per_magnetic_atom": 0.7}, {"order": "the ground state's order (spins opposed in all of the Y2–Y2 pairs at 3.49 Å and all at 6.50 Å)", "energy_meV_per_magnetic_atom": 2.0}]}, "ground_state": {"method": "r²SCAN", "program": "dft", "energy_above_hull_meV_per_atom": 109}, "notes_on_the_results": {"notes": ["By their coarse meshes of k-points, the list's energies can be several meV off.", "Spins are opposed in all of the Y2–Y2 pairs at 3.47 Å and in none at 3.89 Å. The spins form alternating (001) layers, 3.5 to 8.9 Å apart. The pairs that Te bridges at over 140° are Y–Te–Y at 6.50 Å (180°), all opposed.", "This is the lowest state found from 14 collinear starts. The list's distances and energies, per magnetic atom, are from rougher runs with fewer k-points, on the structure relaxed from parallel spins. With the two compared states relaxed and with the full k-points, this state lies 3.9 meV per magnetic atom below the state that parallel spins led to. The order that is lowest in the list ends 3.9 meV per magnetic atom above this one. Some spins of a parallel start turned over by themselves, so there is no relaxed parallel state to compare with. The list leaves out further states, from +80 up. The atoms that count as magnetic here are 2/5 of the Y."]}}